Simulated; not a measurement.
{"formula": "NaBi2IrO6", "space_group": "P2_1/c", "property": "Bader charges", "method": {"name": "r²SCAN, with Bader's analysis of the density", "program": "our DFT code", "known_error": "In our tests on over 100 crystals, our DFT code's and VASP's mean charges of an element differed by 0.01 e in the median, and by about 0.3 e at most, in perchlorates, where our DFT code's match a calculation with all the electrons."}, "notes": ["Sites are numbered by element in the order of the structure's list, and are given only where an element's atoms differ by 0.05 e or more.", "A Bader charge is not an oxidation state: in a salt it's usually smaller, and in an alloy it also counts how the atoms share the space.", "Our own script averages the atoms' charges, and gives any maximum of the density on a bond between two like atoms of a non-metal or metalloid to those atoms.", "The values leave out spin–orbit coupling.", "The remaining notes are on the crystal's structure and ground state.", "With spin–orbit coupling a gap in r²SCAN is usually too narrow, so it needn't be nearer the real one than the gap without.", "The magnetic orders were compared without spin–orbit coupling, which is strong on Ir, and can change which is lowest.", "r²SCAN can choose the wrong magnetic order, or give one to a crystal that really has none."], "caution": "The crystal's structure or ground state is in some doubt; see the notes after the results.", "structure": {"cell": {"a": 5.5, "b": 6.154, "c": 9.792, "beta": 124.6}, "sites": [["Na", "2a", 0, 0, 0], ["Bi", "4e", 0.2214, 0.0676, 0.7227], ["Ir", "2d", 0.5, 0, 0.5], ["O", "4e", 0.1618, 0.1564, 0.4817], ["O", "4e", 0.2461, 0.7523, 0.416], ["O", "4e", 0.3933, 0.0758, 0.2734]], "relaxed_in": "r²SCAN", "starting_structure": "a calculated one from the Open Quantum Materials Database"}, "values": {"mean_charges_e": {"Na": 0.88, "Bi": 1.95, "Ir": 1.98, "O": -1.12}, "charges_of_unlike_sites_e": {"O1": -1.14, "O2": -1.08, "O3": -1.15}, "mean_basin_volumes_Å3": {"Na": 8.0, "Bi": 18.6, "Ir": 11.3, "O": 13.3}}, "ground_state": {"method": "r²SCAN", "program": "our DFT code", "energy_above_hull_meV_per_atom": 0, "magnetic_order": "antiferromagnetic"}, "notes_on_the_results": {"notes": ["The remaining notes are on the crystal's structure and ground state.", "Without a U, the gap in r²SCAN of a compound with moments on an open d shell can be several times too narrow."]}, "run_times": {"this_property": ["Our DFT code, r²SCAN single point with Bader charges (20 atoms, 140 k-points, spin-polarised): 94 s on 16 vCPUs (Intel Xeon)."]}}